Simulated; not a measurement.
{"formula": "Yb2Zn(SO4)2(TeO3)2", "space_group": "P-1", "property": "band gap and magnetic moments under pressure", "method": {"name": "r²SCAN, from cells of slightly less and more volume with the shape and atoms relaxed, at 0 K", "program": "dft", "known_error": "In our tests of r²SCAN on nine mostly stiff crystals without moments, the gap's dE/d ln V was on average 1.0 eV from the measured one and its dE/dP 7 meV per GPa, though a soft crystal's error per GPa can be many times that, and those tests say nothing of a magnet's slopes."}, "notes": ["The slopes leave out spin–orbit coupling, which can change them.", "The remaining notes are on the crystal's structure and ground state.", "r²SCAN binds trivalent Yb too weakly, by about 0.6 eV for each Yb atom beyond its usual error, and divalent YbCl₂ by 0.4, in our tests against measurement. It also puts Yb's filled 4f levels too high, which narrows the gap of a compound of divalent Yb or closes it.", "Beside the open 4f shell of trivalent Ce, Eu or Yb, the gap in r²SCAN usually opens at the 4f levels, and was 4 to 8 times too narrow in our tests on five oxides.", "With spin–orbit coupling a gap in r²SCAN is usually too narrow, so it needn't be nearer the real one than the gap without.", "r²SCAN can choose the wrong magnetic order, or give one to a crystal that really has none."], "caution": "Some of these results are doubtful; see the notes after them.", "structure": {"cell": {"a": 5.414, "b": 8.092, "c": 8.06, "alpha": 112.76, "beta": 107.37, "gamma": 96.89}, "sites": [["Yb", "2i", 0.338, 0.2673, 0.4723], ["Zn", "1a", 0, 0, 0], ["Te", "2i", 0.3685, 0.7316, 0.8465], ["S", "2i", 0.0821, 0.7824, 0.2731], ["O", "2i", 0.0422, 0.2211, 0.9183], ["O", "2i", 0.054, 0.8006, 0.7607], ["O", "2i", 0.1264, 0.3136, 0.6864], ["O", "2i", 0.2058, 0.9748, 0.4276], ["O", "2i", 0.2952, 0.683, 0.2711], ["O", "2i", 0.3649, 0.5715, 0.6026], ["O", "2i", 0.3961, 0.0827, 0.1641]], "relaxed_in": "r²SCAN", "starting_structure": "a calculated one from the Materials Project"}, "values": {"gap_slope_with_pressure_meV_per_GPa": null, "gap_slope_with_log_volume_eV": null, "least_direct_gap_slope_with_log_volume_eV": 0.87, "log_moment_slope_with_log_volume": 0.01, "hydrostatic_bulk_modulus_GPa": 36.8}, "ground_state": {"method": "r²SCAN", "program": "dft", "energy_above_hull_meV_per_atom": 0, "band_gap_eV": 0.83, "band_gap_with_spin_orbit_eV": 0.71, "magnetic_order": "ferromagnetic", "kind_of_order_is_decided_in_this_method": false}, "notes_on_the_results": {"notes": ["With 2% less and more volume (steps of 0.02 in ln V), and the shape and atoms relaxed, in the same magnetic order, the pressure changes by +0.76 and −0.71 GPa, which is a bulk modulus of 36.8 GPa. Each 1% of volume changes a by 0.11%, b by 0.42% and c by 0.28%, and the angles too.", "The r²SCAN gap changes by −17 meV when squeezed and by +1 meV when stretched. Those make no single slope, as the top of the valence bands moves to another k-point when stretched. The squeezed side alone gives a dE/d ln V of 0.86 eV and the stretched side 0.06, and neither counts as a result.", "The least direct gap changes by −18 meV when squeezed and by +16 meV when stretched, so its dE/d ln V is 0.87 eV and its dE/dP is −23.6 meV per GPa.", "The integral of the spin density's size, which is 0.10 μB per atom, changes by −0.02% when squeezed and by +0.02% when stretched, so d ln m/d ln V is 0.01. The net moment doesn't change.", "A slope of under 1 eV in the volume is within the method's error, so even its sign is unsure.", "The remaining notes are on the crystal's structure and ground state.", "The magnetic order is undecided, since the lowest states are too close to rank with confidence."]}, "run_times": {"this_property": ["r²SCAN relaxation in a fixed cell, 9 runs (21 atoms, 160 k-points, spin-polarised): from 7.2 min (5 steps) to 13 min (8 steps) on 16 vCPUs (AMD EPYC), summing to 1.7 h.", "r²SCAN single point with band energies, 3 runs (21 atoms, 160 k-points, spin-polarised): from 3.0 min (bands at 67 k-points) to 4.1 min (bands at 66 k-points) on 16 vCPUs (AMD EPYC), summing to 11 min.", "Together these used 30 vCPU-hours."]}}